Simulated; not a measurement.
{"formula": "AcOCl", "space_group": "P4/nmm", "property": "spin–orbit splittings at the band edges", "method": {"name": "r²SCAN with spin–orbit coupling", "program": "dft", "known_error": "In our tests on 11 semiconductors with no atom heavier than tellurium, r²SCAN's split-off energies were typically 5% under the measured ones (in Carrier and Wei, arXiv:cond-mat/0403409), while its gaps are usually too narrow, and its spin splittings have had only one test against measurement (Sakano et al., arXiv:1205.3005)."}, "notes": ["The bands, and so the gap, were made self-consistent with spin–orbit coupling, with no atom moved.", "The crystal has an inversion, which with time reversal keeps every level twofold, so no band's spins are split.", "The remaining notes are on the crystal's structure and ground state.", "The gap in r²SCAN is typically 20 to 30% too narrow, by our tests."], "structure": {"origin_choice": 2, "cell": {"a": 4.258, "c": 7.138}, "sites": [["Ac", "2c", 0.25, 0.25, 0.1775], ["O", "2a", 0.75, 0.25, 0], ["Cl", "2c", 0.25, 0.25, 0.632]], "relaxed_in": "r²SCAN", "starting_structure": "a measured one from the Crystallography Open Database"}, "values": {"r²SCAN_gap_without_the_coupling_eV": 4.84, "r²SCAN_gap_with_the_coupling_eV": 4.82, "valence_top_at": "Γ", "conduction_bottom_at": "Γ", "valence_spin_splitting_meV": 0, "valence_spin_splitting_coefficient_α_eV_Å": 0, "conduction_spin_splitting_meV": 0, "conduction_spin_splitting_coefficient_α_eV_Å": 0}, "ground_state": {"method": "r²SCAN", "program": "dft", "energy_above_hull_meV_per_atom": 0, "magnetic_order": "none"}, "notes_on_the_results": {"notes": ["Without the coupling, neither edge is a threefold level that lies clear of the other bands, so no split-off energy is given."]}, "run_times": {"this_property": ["r²SCAN+SOC single point with band energies (6 atoms, 64 k-points, with a search for the band edges over many further k-points): 36 s on 16 vCPUs (AMD EPYC)."]}}